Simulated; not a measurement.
{"formula": "GaOF", "space_group": "P4_12_12", "property": "Seebeck coefficient against doping and temperature", "of": {"carriers": "electrons"}, "method": {"name": "Boltzmann equation at a constant relaxation time, on r²SCAN's bands with spin–orbit coupling", "program": "The DFT code and BoltzTraP2 26.3.1", "known_error": "In our only tests with gaps over 1 eV in r²SCAN, on three oxides and TiCoSb, whose gaps reach 2.2 eV, it fell short of all 14 measured coefficients, typically by a third."}, "notes": ["BoltzTraP2 interpolated the bands from 83 k-points that symmetry leaves distinct, and misses further points near the edges by about 1 meV.", "Each mass is that of one parabolic band with as many electrons and the same conductivity or Seebeck coefficient.", "The values without an axis are for grains of all orientations side by side.", "While one sign of carrier conducts, the coefficient depends on how the relaxation time changes with energy, and not on its length. The second set of values has scattering in proportion to the density of states, which in doped crystals missed measurements by more, nearly always falling short, and sometimes had the wrong sign.", "The highest power factor is sought among the dopings of 10¹⁷ to 10²¹ per cm³ that give the coefficient the carriers' own sign, and leave the Fermi level within 0.5 eV of the gap.", "Doping only moves the Fermi level in the static crystal's bands, which is crude at 10²¹ per cm³. Phonon drag and polarons are left out, and whether the crystal can be so doped or so heated isn't calculated.", "The remaining notes are on the crystal's structure and ground state.", "The gap in r²SCAN is typically 20 to 30% too narrow, by our tests."], "caution": "Some of these results are doubtful; see the notes after them.", "values": {"net_doping_per_cm3": [1e+18, 1e+19, 1e+20, 1e+21], "seebeck_coefficient_microvolt_per_K": {"300 K": [-366, -179, -52, null], "600 K": [-456, -262, -99, null], "900 K": [-510, -314, -136, null]}, "seebeck_coefficient_with_scattering_by_density_of_states_microvolt_per_K": {"300 K": [-317, -139, -32, null], "600 K": [-407, -216, -66, null], "900 K": [-460, -265, -96, null]}, "seebeck_coefficient_by_axis_microvolt_per_K": {"a": {"300 K": [-366, -179, -52, null], "600 K": [-456, -262, -98, null], "900 K": [-509, -313, -136, null]}, "c": {"300 K": [-366, -179, -52, null], "600 K": [-456, -262, -99, null], "900 K": [-510, -314, -137, null]}}, "conductivity_over_relaxation_time_1e18_per_ohm_m_s": {"300 K": [0.075, 0.75, 7.1, null], "600 K": [0.073, 0.73, 7.0, null], "900 K": [0.071, 0.71, 6.8, null]}, "conductivity_over_relaxation_time_by_axis_1e18_per_ohm_m_s": {"a": {"300 K": [0.07, 0.7, 6.6, null], "600 K": [0.068, 0.68, 6.5, null], "900 K": [0.066, 0.66, 6.4, null]}, "c": {"300 K": [0.085, 0.85, 8.0, null], "600 K": [0.083, 0.83, 7.9, null], "900 K": [0.081, 0.81, 7.8, null]}}, "fermi_level_above_the_conduction_band_bottom_eV": {"300 K": [-0.04, 0.03, 0.2, null], "600 K": [-0.14, -0.02, 0.19, null], "900 K": [-0.27, -0.08, 0.17, null]}, "conductivity_mass_in_electron_masses": {"300 K": [0.38, 0.38, 0.4, null], "600 K": [0.39, 0.39, 0.4, null], "900 K": [0.4, 0.4, 0.41, null]}, "seebeck_mass_in_electron_masses": {"300 K": [0.37, 0.37, 0.38, null], "600 K": [0.37, 0.37, 0.38, null], "900 K": [0.38, 0.38, 0.38, null]}, "highest_power_factor_over_relaxation_time_1e10_W_per_m_K2_s": {"300 K": 2.5, "600 K": 7.1, "900 K": 13}, "doping_at_that_power_factor_per_cm3": {"300 K": 2e+19, "600 K": 6e+19, "900 K": 1e+20}, "seebeck_coefficient_at_that_power_factor_microvolt_per_K": {"300 K": -131, "600 K": -133, "900 K": -134}, "gap_of_these_bands_eV": 3.79}, "structure": {"cell": {"a": 4.886, "c": 5.604}, "sites": [["Ga", "4a", 0.0648, 0.0648, 0], ["O", "4a", 0.3328, 0.3328, 0], ["F", "4a", 0.6895, 0.6895, 0]], "relaxed_in": "r²SCAN", "starting_structure": "a calculated one, made by putting other elements into a structure from the Materials Project or the Crystallography Open Database and relaxing it with the learned potential PET-OMat"}, "ground_state": {"method": "r²SCAN", "program": "dft", "energy_above_hull_meV_per_atom": 14, "magnetic_order": "none"}, "notes_on_the_results": {"notes": ["The bands have a gap of 3.79 eV, against a gap of 3.79 eV without spin–orbit coupling.", "Within 0.3 eV of their bottom, the conduction bands have minima at Γ (one valley).", "A null Seebeck coefficient at one doping is where the Fermi level would lie over 0.5 eV beyond the gap, which wasn't calculated."]}, "run_times": {"this_property": ["r²SCAN+SOC single point with band energies, 3 runs (12 atoms, 64 k-points): from 14 s (bands at 42 k-points) to 25 s (bands at 45 k-points) on 16 vCPUs (Intel Xeon), summing to 54 s.", "BoltzTraP2, band interpolation and Boltzmann transport (12 atoms, 14 bands, 83 irreducible k-points): 6 s on 4 vCPUs (AMD EPYC).", "BoltzTraP2, band interpolation and search for valleys (12 atoms, 14 bands, 83 irreducible k-points): 3 s on 4 vCPUs (AMD EPYC).", "Together these used 15 vCPU-minutes."]}}